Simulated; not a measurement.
{"formula": "C4H12CaO10", "space_group": "P-1", "property": "electric field gradients and quadrupole couplings", "method": {"name": "r²SCAN+rVV10", "program": "dft", "known_error": "In our tests on 74 crystals, 83 quadrupole couplings of various elements lay typically 10% from the measured ones, and within 25% four times in five, though small ones can be far off."}, "notes": ["The gradients are for atoms at rest. Vzz is the tensor's principal value of largest size. A coupling is the size of eQVzz/h, for the isotope's tabulated quadrupole moment Q (Stone, IAEA, INDC(NDS)-0833, 2021). A site's number counts its element's sites in the structure's order.", "Our tests had no ²H. Where water or a CH₃, NH₃ or NH₄ group turns, a measured coupling is an average, and can be far smaller.", "The remaining notes are on the crystal's structure and ground state.", "The gap in r²SCAN+rVV10 is typically 20 to 30% too narrow, by our tests."], "caution": "Some of these results are doubtful; see the notes after them.", "values": {"sites": {"Ca": {"Vzz_1e21_V_per_m2": 1.02, "asymmetry": 0.79, "isotope": "43Ca", "quadrupole_coupling_size_MHz": 1.01, "highest_NQR_line_MHz": 0.202}, "H1": {"Vzz_1e21_V_per_m2": 2.55, "asymmetry": 0.05, "isotope": "2H", "quadrupole_coupling_size_MHz": 0.176, "highest_NQR_line_MHz": 0.134}, "H2": {"Vzz_1e21_V_per_m2": 3.05, "asymmetry": 0.19, "isotope": "2H", "quadrupole_coupling_size_MHz": 0.211, "highest_NQR_line_MHz": 0.168}, "H3": {"Vzz_1e21_V_per_m2": 3.19, "asymmetry": 0.14, "isotope": "2H", "quadrupole_coupling_size_MHz": 0.221, "highest_NQR_line_MHz": 0.173}, "H4": {"Vzz_1e21_V_per_m2": 3.53, "asymmetry": 0.11, "isotope": "2H", "quadrupole_coupling_size_MHz": 0.244, "highest_NQR_line_MHz": 0.189}, "H5": {"Vzz_1e21_V_per_m2": 3.71, "asymmetry": 0.11, "isotope": "2H", "quadrupole_coupling_size_MHz": 0.256, "highest_NQR_line_MHz": 0.199}, "H6": {"Vzz_1e21_V_per_m2": 3.69, "asymmetry": 0.12, "isotope": "2H", "quadrupole_coupling_size_MHz": 0.255, "highest_NQR_line_MHz": 0.199}, "H7": {"Vzz_1e21_V_per_m2": 3.25, "asymmetry": 0.11, "isotope": "2H", "quadrupole_coupling_size_MHz": 0.225, "highest_NQR_line_MHz": 0.175}, "H8": {"Vzz_1e21_V_per_m2": 2.52, "asymmetry": 0.06, "isotope": "2H", "quadrupole_coupling_size_MHz": 0.174, "highest_NQR_line_MHz": 0.133}, "H9": {"Vzz_1e21_V_per_m2": 2.82, "asymmetry": 0.2, "isotope": "2H", "quadrupole_coupling_size_MHz": 0.195, "highest_NQR_line_MHz": 0.156}, "H10": {"Vzz_1e21_V_per_m2": 3.41, "asymmetry": 0.11, "isotope": "2H", "quadrupole_coupling_size_MHz": 0.236, "highest_NQR_line_MHz": 0.184}, "H11": {"Vzz_1e21_V_per_m2": 3.49, "asymmetry": 0.13, "isotope": "2H", "quadrupole_coupling_size_MHz": 0.241, "highest_NQR_line_MHz": 0.189}, "H12": {"Vzz_1e21_V_per_m2": 3.37, "asymmetry": 0.12, "isotope": "2H", "quadrupole_coupling_size_MHz": 0.233, "highest_NQR_line_MHz": 0.181}, "C1": {"Vzz_1e21_V_per_m2": 3.22, "asymmetry": 0.38}, "C2": {"Vzz_1e21_V_per_m2": 4.06, "asymmetry": 0.41}, "C3": {"Vzz_1e21_V_per_m2": 3.11, "asymmetry": 0.34}, "C4": {"Vzz_1e21_V_per_m2": 4.08, "asymmetry": 0.38}, "O1": {"Vzz_1e21_V_per_m2": -13.0, "asymmetry": 0.79, "Vzz_axis": "at 88° to the line to its nearest atom, an H", "isotope": "17O", "quadrupole_coupling_size_MHz": 8.07, "highest_NQR_line_MHz": 2.21}, "O2": {"Vzz_1e21_V_per_m2": -16.3, "asymmetry": 0.96, "Vzz_axis": "at 88° to the line to its nearest atom, an H", "isotope": "17O", "quadrupole_coupling_size_MHz": 10.1, "highest_NQR_line_MHz": 2.69}, "O3": {"Vzz_1e21_V_per_m2": -12.2, "asymmetry": 0.59, "Vzz_axis": "at 89° to its shortest bond (to C)", "isotope": "17O", "quadrupole_coupling_size_MHz": 7.53, "highest_NQR_line_MHz": 2.13}, "O4": {"Vzz_1e21_V_per_m2": -12.3, "asymmetry": 0.93, "Vzz_axis": "at 90° to the line to its nearest atom, an H", "isotope": "17O", "quadrupole_coupling_size_MHz": 7.61, "highest_NQR_line_MHz": 2.04}, "O5": {"Vzz_1e21_V_per_m2": -12.0, "asymmetry": 0.7, "Vzz_axis": "at 89° to its shortest bond (to C)", "isotope": "17O", "quadrupole_coupling_size_MHz": 7.4, "highest_NQR_line_MHz": 2.06}, "O6": {"Vzz_1e21_V_per_m2": -14.0, "asymmetry": 0.77, "Vzz_axis": "at 89° to the line to its nearest atom, an H", "isotope": "17O", "quadrupole_coupling_size_MHz": 8.67, "highest_NQR_line_MHz": 2.38}, "O7": {"Vzz_1e21_V_per_m2": -12.5, "asymmetry": 0.49, "Vzz_axis": "at 88° to its shortest bond (to C)", "isotope": "17O", "quadrupole_coupling_size_MHz": 7.74, "highest_NQR_line_MHz": 2.23}, "O8": {"Vzz_1e21_V_per_m2": -12.7, "asymmetry": 0.79, "Vzz_axis": "at 89° to the line to its nearest atom, an H", "isotope": "17O", "quadrupole_coupling_size_MHz": 7.88, "highest_NQR_line_MHz": 2.16}, "O9": {"Vzz_1e21_V_per_m2": 16.0, "asymmetry": 0.99, "isotope": "17O", "quadrupole_coupling_size_MHz": 9.92, "highest_NQR_line_MHz": 2.63}, "O10": {"Vzz_1e21_V_per_m2": -11.6, "asymmetry": 0.71, "Vzz_axis": "at 89° to its shortest bond (to C)", "isotope": "17O", "quadrupole_coupling_size_MHz": 7.15, "highest_NQR_line_MHz": 1.99}}}, "structure": {"cell": {"a": 6.097, "b": 8.205, "c": 10.229, "alpha": 94.67, "beta": 105.09, "gamma": 108.43}, "sites": [["Ca", "2i", 0.1491, 0.3026, 0.2263], ["H", "2i", 0.0217, 0.2542, 0.7937], ["H", "2i", 0.1827, 0.5112, 0.9313], ["H", "2i", 0.1804, 0.9419, 0.045], ["H", "2i", 0.2122, 0.8629, 0.6338], ["H", "2i", 0.2542, 0.7834, 0.0328], ["H", "2i", 0.2306, 0.0195, 0.4097], ["H", "2i", 0.2825, 1.008, 0.7668], ["H", "2i", 0.2636, 0.2613, 0.6283], ["H", "2i", 0.3315, 0.5265, 0.5684], ["H", "2i", 0.3881, 0.1937, 0.0352], ["H", "2i", 0.4726, 0.1715, 0.4435], ["H", "2i", 0.5122, 0.1589, 0.178], ["C", "2i", 0.0778, 0.369, 0.746], ["C", "2i", 0.1222, 0.6522, 0.3856], ["C", "2i", 0.3108, 0.3745, 0.7087], ["C", "2i", 0.488, 0.3566, 0.837], ["O", "2i", 0.1113, 0.8168, 0.004], ["O", "2i", 0.1185, 0.5232, 0.8348], ["O", "2i", 0.1834, 0.5222, 0.4091], ["O", "2i", 0.2168, 0.8818, 0.7303], ["O", "2i", 0.2129, 0.7997, 0.4636], ["O", "2i", 0.2978, 0.1417, 0.4013], ["O", "2i", 0.3272, 0.5137, 0.1003], ["O", "2i", 0.3541, 0.152, 0.1175], ["O", "2i", 0.416, 0.5319, 0.6668], ["O", "2i", 0.4336, 0.2099, 0.8752]], "relaxed_in": "r²SCAN+rVV10", "starting_structure": "a measured one from the Crystallography Open Database"}, "ground_state": {"method": "r²SCAN+rVV10", "program": "dft", "energy_above_hull_meV_per_atom": 71, "magnetic_order": "none"}, "notes_on_the_results": {"notes": ["By Löwdin's projections, O2's p orbital along the axis of Vzz holds 1.91 electrons, and the two across it 1.50 each on average; O6's p orbital along the axis of Vzz holds 1.94 electrons, and the two across it 1.57 each on average; O9's p orbital along the axis of Vzz holds 1.33 electrons, and the two across it 1.78 each on average. These counts move charge from anions to cations, so they compare only between sites with like neighbours, and to about 0.03 electron. In our tests such counts followed large changes of a gradient, but not always those of about 10%.", "Where the asymmetry is near 1, Vzz's sign and axis say little.", "The remaining notes are on the crystal's structure and ground state.", "Its volume ends 5% smaller than in the measured structure from which it began. The calculation leaves out thermal and zero-point expansion."]}, "run_times": {"this_property": ["r²SCAN+rVV10 single point with electric field gradients (54 atoms, 90 k-points): 28 s on 16 vCPUs (AMD EPYC).", "r²SCAN+rVV10 single point (54 atoms, 90 k-points): 50 s on 16 vCPUs (AMD EPYC).", "Together these used 21 vCPU-minutes."]}}